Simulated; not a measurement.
{"formula": "Cs3(NH3)4F3", "space_group": "I-43d", "property": "phonon spectrum", "method": {"name": "harmonic phonons by finite displacements in r²SCAN", "program": "The DFT code for the forces and phonopy 4.13 for the interpolation, with our own scripts for the force constants and sums", "known_error": "In our tests of r²SCAN on insulators without moments, the highest optical frequency at Γ, without any longitudinal shift, was typically 1.3% from the measured one (91 crystals) and the entropy at 298 K 1.2% (62), with nine in ten within about 6 and 4%, but one soft polar mode was 30% too low."}, "notes": ["The force constants are from frozen waves at 3 distinct wavevectors, on a superlattice that is at least 17 Å across.", "The LO–TO splitting is from Born charges and ε∞ found by perturbation theory with r²SCAN.", "The sums over the modes are given whether or not the crystal survives to each temperature, and leave out anharmonicity and thermal expansion.", "An instability between the calculated wavevectors could be missed, as could a weak one to a uniform strain.", "The Debye temperature is that of a Debye spectrum with the same mean frequency, and can lie far from the usual one, which rests on the sound waves.", "The dispersion's lines are in the reciprocal axes of the conventional cell, and run from Γ up to the wave that doubles the primitive cell. A point with * is interpolated, which is least sure for the lowest branches, and can make a real mode imaginary. At ζ = 0 the longitudinal modes have their shift for that direction. Only the lowest and the highest modes are listed, and … stands for the rest.", "The remaining notes are on the crystal's structure and ground state.", "The gap in r²SCAN is typically 20 to 30% too narrow, by our tests."], "values": {"has_imaginary_modes": false, "highest_frequency_cm-1": 3436, "optical_frequencies_at_gamma_cm-1": [49, 49, 49, 50, 50, 50, 50, 54, 54, 57, 57, 57, 62, 62, 62, 96, 96, 96, 99, 99, 102, 102, 102, 106, 106, 106, 130, 130, 130, 136, 136, 136, 138, 171, 179, 179, 179, 186, 186, 186, 192, 192, 194, 194, 194, 195, 195, 195, 209, 209, 209, 239, 239, 239, 242, 242, 261, 485, 485, 485, 485, 485, 485, 507, 508, 595, 595, 595, 605, 605, 605, 634, 634, 634, 635, 635, 638, 638, 638, 661, 661, 1204, 1204, 1204, 1204, 1204, 1204, 1209, 1213, 1701, 1701, 1701, 1706, 1706, 1706, 1720, 1720, 1720, 1722, 1722, 1724, 1724, 1726, 1726, 1726, 3294, 3294, 3294, 3297, 3297, 3297, 3298, 3323, 3387, 3387, 3387, 3387, 3387, 3387, 3390, 3390, 3390, 3390, 3390, 3423, 3423, 3423, 3436, 3436], "frequencies_at_zone_boundary_cm-1": {"N": [34, 34, 36, 36, 49, 49, 49, 49, 50, 50, 51, 51, 56, 56, 61, 61, 68, 68, 94, 94, 99, 99, 102, 102, 103, 103, 109, 109, 127, 127, 131, 131, 138, 138, 145, 145, 175, 175, 182, 182, 187, 187, 190, 190, 191, 191, 194, 194, 197, 197, 200, 200, 206, 206, 239, 239, 249, 249, 254, 254, 480, 480, 485, 485, 495, 495, 502, 502, 597, 597, 600, 600, 610, 610, 628, 628, 635, 635, 644, 644, 648, 648, 656, 656, 1202, 1202, 1206, 1206, 1207, 1207, 1211, 1211, 1701, 1701, 1705, 1705, 1707, 1707, 1713, 1713, 1720, 1720, 1723, 1723, 1726, 1726, 1733, 1733, 3292, 3292, 3295, 3295, 3300, 3300, 3309, 3309, 3386, 3386, 3387, 3387, 3388, 3388, 3389, 3389, 3390, 3390, 3416, 3416, 3424, 3424, 3433, 3433], "H": [43, 43, 46, 46, 46, 46, 46, 46, 46, 46, 46, 46, 65, 65, 65, 65, 65, 65, 100, 100, 100, 100, 102, 102, 102, 102, 102, 102, 137, 137, 141, 141, 141, 141, 141, 141, 180, 180, 180, 180, 180, 180, 187, 187, 189, 189, 189, 189, 200, 200, 200, 200, 200, 200, 248, 248, 248, 248, 248, 248, 478, 478, 495, 495, 495, 495, 495, 495, 599, 599, 599, 599, 623, 623, 623, 623, 623, 623, 653, 653, 653, 653, 653, 653, 1198, 1198, 1209, 1209, 1209, 1209, 1209, 1209, 1705, 1705, 1705, 1705, 1709, 1709, 1709, 1709, 1709, 1709, 1731, 1731, 1731, 1731, 1731, 1731, 3289, 3289, 3302, 3302, 3302, 3302, 3302, 3302, 3386, 3386, 3386, 3386, 3388, 3388, 3388, 3388, 3388, 3388, 3425, 3425, 3425, 3425, 3425, 3425]}, "dispersion_cm-1": {"(ζ, 0, 0)": {"ζ = 0": [0, 0, 0, 49, 49, 49, 50, 50, 50, 50, 54, 54, 57, 57, 57, 62, 62, 62, 96, 96, 99, 99, 102, 102, 102, 104, 106, 106, 129, 130, 130, 130, 136, 136, "…", 3389, 3389, 3391, 3391, 3404, 3423, 3423, 3423, 3436, 3436], "ζ = 1/2*": [26, 26, 45, 46, 46, 47, 47, 49, 49, 50, 51, 52, 52, 55, 62, 66, 66, 66, 93, 97, 97, "…", 3411, 3422, 3424, 3424, 3432, 3434], "ζ = 1": [43, 43, 45, 45, 45, 45, 46, 46, 46, 46, 46, 46, 65, 65, 65, 65, 65, 65, 100, 100, 100, 100, 102, 102, 102, 102, 102, 102, 137, 137, 141, 141, 141, 141, 141, 141, 180, 180, 180, 180, 180, 180, 187, 187, 189, 189, 189, 189, 200, 200, 200, 200, 200, 200, 248, 248, 248, 248, 248, 248, 478, 478, 495, 495, 495, 495, 495, 495, "…", 3289, 3289, 3302, 3302, 3302, 3302, 3302, 3302, 3387, 3387, 3387, 3387, 3388, 3388, 3388, 3388, 3388, 3388, 3425, 3425, 3425, 3425, 3425, 3425]}, "(ζ, ζ, 0)": {"ζ = 0": [0, 0, 0, 49, 49, 49, 50, 50, 50, 50, 54, 54, 57, 57, 57, 62, 62, 62, 96, 96, 99, 99, 102, 102, 102, 104, 106, 106, 129, 130, 130, 130, 136, 136, "…", 3389, 3389, 3391, 3391, 3404, 3423, 3423, 3423, 3436, 3436], "ζ = 1/4*": [19, 19, 36, 46, 47, 48, 49, 50, 50, 50, 51, 51, 52, 56, 57, 64, "…", 3421, 3423, 3423, 3435, 3435], "ζ = 1/2": [34, 34, 36, 36, 49, 49, 49, 49, 50, 50, 51, 51, 56, 56, 61, 61, 67, 67, 94, 94, 99, 99, 102, 102, 103, 103, 109, 109, 127, 127, "…", 3389, 3389, 3390, 3390, 3416, 3416, 3424, 3424, 3433, 3433]}, "(ζ, ζ, ζ)": {"ζ = 0": [0, 0, 0, 49, 49, 49, 50, 50, 50, 50, 54, 54, 57, 57, 57, 62, 62, 62, 96, 96, 99, 99, 102, 102, 102, 104, 106, 106, 129, 130, 130, 130, 136, 136, "…", 3389, 3389, 3391, 3391, 3404, 3423, 3423, 3423, 3436, 3436], "ζ = 1/2*": [41, 41, 41, 41, 41, 41, 43, 43, 52, 52, 52, 52, 54, 54, 65, 65, 65, 65, 94, 94, 101, 101, 101, 101, 101, 101, 113, 113, 124, 124, 124, 124, 143, 143, 143, 143, 178, 178, 178, 178, 189, 189, 191, 191, 191, 191, "…", 3387, 3387, 3388, 3388, 3388, 3388, 3391, 3391, 3419, 3419, 3419, 3419, 3434, 3434], "ζ = 1": [43, 43, 45, 45, 45, 45, 46, 46, 46, 46, 46, 46, 65, 65, 65, 65, 65, 65, 100, 100, 100, 100, 102, 102, 102, 102, 102, 102, 137, 137, 141, 141, 141, 141, 141, 141, 180, 180, 180, 180, 180, 180, 187, 187, 189, 189, 189, 189, 200, 200, 200, 200, 200, 200, 248, 248, 248, 248, 248, 248, 478, 478, 495, 495, 495, 495, 495, 495, "…", 3289, 3289, 3302, 3302, 3302, 3302, 3302, 3302, 3387, 3387, 3387, 3387, 3388, 3388, 3388, 3388, 3388, 3388, 3425, 3425, 3425, 3425, 3425, 3425]}}, "density_of_states": {"bin_width_cm-1": 200, "percent_of_modes": [38, 7, 8, 10, 0, 0, 6, 0, 12, 0, 0, 0, 0, 0, 0, 0, 14, 5]}, "mean_frequency_cm-1": 1059, "mean_frequency_by_element_cm-1": {"Cs": 56, "N": 463, "H": 1732, "F": 165}, "debye_temperature_of_the_mean_frequency_K": 2032, "widest_gap_cm-1": 1556, "branch_groups": [{"branches": 18, "range_cm-1": [0, 68], "kinetic_energy_percent": {"Cs": 93}}, {"branches": 10, "range_cm-1": [93, 113], "kinetic_energy_percent": {"F": 55, "N": 32}}, {"branches": 8, "range_cm-1": [123, 146], "kinetic_energy_percent": {"F": 46, "N": 44}}, {"branches": 18, "range_cm-1": [171, 209], "kinetic_energy_percent": {"N": 63, "F": 25, "H": 11}}, {"branches": 6, "range_cm-1": [237, 261], "kinetic_energy_percent": {"F": 63, "N": 31}}, {"branches": 8, "range_cm-1": [478, 508], "kinetic_energy_percent": {"H": 99}}, {"branches": 16, "range_cm-1": [595, 661], "kinetic_energy_percent": {"H": 98}}, {"branches": 8, "range_cm-1": [1198, 1213], "kinetic_energy_percent": {"H": 89, "N": 11}}, {"branches": 16, "range_cm-1": [1700, 1733], "kinetic_energy_percent": {"H": 95}}, {"branches": 8, "range_cm-1": [3289, 3323], "kinetic_energy_percent": {"H": 98}}, {"branches": 10, "range_cm-1": [3386, 3391], "kinetic_energy_percent": {"H": 92}}, {"branches": 6, "range_cm-1": [3404, 3436], "kinetic_energy_percent": {"H": 92}}], "zero_point_energy_meV_per_atom": 197.0, "vibrational_free_energy_meV_per_atom": {"50 K": 196, "100 K": 194, "200 K": 182, "298 K": 164, "600 K": 84, "1000 K": -62}, "vibrational_entropy_J_per_K_mol_atoms": {"50 K": 3.2, "100 K": 7.8, "200 K": 14.7, "298 K": 19.8, "600 K": 30.4, "1000 K": 39.6}, "isochoric_heat_capacity_J_per_K_mol_atoms": {"50 K": 4.8, "100 K": 8.4, "200 K": 11.7, "298 K": 13.5, "600 K": 16.8, "1000 K": 19.5}, "isochoric_specific_heat_at_298_K_J_per_g_K": 0.568, "mean_on_site_force_constant_N_per_m": {"Cs": 32, "N": 743, "H": 263, "F": 37}, "rms_displacement_along_one_axis_at_298_K_Å": {"Cs": 0.16, "N": 0.171, "H": 0.205, "F": 0.171}, "rms_displacement_along_one_axis_at_0_K_Å": {"Cs": 0.051, "N": 0.085, "H": 0.143, "F": 0.081}}, "structure": {"cell": {"a": 10.267}, "sites": [["Cs", "12a", 0.375, 0, 0.25], ["N", "16c", 0.0968, 0.0968, 0.0968], ["H", "48e", 0.0195, 0.0591, 0.1471], ["F", "12b", 0.875, 0, 0.25]], "relaxed_in": "r²SCAN", "starting_structure": "a calculated one from the Materials Project"}, "ground_state": {"method": "r²SCAN", "program": "dft", "energy_above_hull_meV_per_atom": 0, "magnetic_order": "none"}, "notes_on_the_results": {"notes": ["The optical frequencies at Γ are without the shift of the longitudinal modes, which takes none above the highest.", "The zone's boundary is listed only where a wave doubles the cell. The softest mode there has 86% of its kinetic energy on Cs, and moves the atoms mostly across the wavevector. Cs moves furthest."]}, "run_times": {"this_property": ["r²SCAN single point (44 atoms, 32 k-points): 22 s on 4 vCPUs (AMD EPYC).", "r²SCAN single point, 53 runs: from 11 s (44 atoms, 32 k-points) to 28 s (88 atoms, 16 k-points) on 16 vCPUs (AMD EPYC), summing to 17 min.", "r²SCAN DFPT permittivity and Born charges with their ground state (44 atoms, 3×3×3 k-mesh, further k-points of its own for the field's response): 25 s on 16 vCPUs (AMD EPYC).", "phonopy, phonon spectrum and thermal properties from given force constants (44 atoms): 5 s on 4 vCPUs (AMD EPYC).", "phonopy, phonon density of states from given force constants (44 atoms): 3 s on 4 vCPUs (AMD EPYC).", "phonopy, phonon dispersion from given force constants (44 atoms): 2 s on 4 vCPUs (AMD EPYC).", "Together these used 4.6 vCPU-hours."]}}